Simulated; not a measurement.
{"title": "Co-reactant's ligand exchange, on β-Si₃N₄(0001) with 6.0 NH₂ and 6.0 NH per nm²: first SiH(NMe₂)₃ binds at N–H and loses NMe₂ as HNMe₂; and in this step NH₃ replaces the grafted group's NMe₂ with NH₂, releasing HNMe₂, helped by one NH₃ from the gas, which passes the proton on", "sort": "co-reactant's ligand exchange", "process": "Steps of this sort occur in a co-reactant's half-cycle of atomic layer deposition. These molecules and this surface are one of many combinations that were calculated for comparison, and need not be a working process.", "equation": "N–SiH(NMe₂)₂* + NH₃ + NH₃ → N–SiH(NH₂)(NMe₂)* + HNMe₂ + NH₃", "notation": "A star marks what is bound to the surface. The atoms before a grafted atom count the surface's hydrogens that its ligands have taken, and it may be bonded to more. NMe₂ is dimethylamido. Energies from the gas include the helping molecule's own adsorption.", "surface": "β-Si₃N₄(0001) with 6.0 NH₂ and 6.0 NH per nm², carrying the product of N–H* + SiH(NMe₂)₃ → N–SiH(NMe₂)₂* + HNMe₂. Its Si atom is bonded to one NH of the face's own", "molecules": ["SiH(NMe₂)₃, tris(dimethylamino)silane (3DMAS)", "NH₃, ammonia", "HNMe₂, dimethylamine"], "series": [{"series": "on β-Si₃N₄(0001) with 6.0 NH₂ and 6.0 NH per nm²: first SiH(NMe₂)₃ binds at N–H and loses NMe₂ as HNMe₂; and in this step NH₃ replaces the grafted group's NMe₂ with NH₂, releasing HNMe₂, with or without a helper, whose own adsorption counts in energies from the gas", "what_changes": "the helping molecule", "here": "one NH₃ from the gas, which passes the proton on"}], "method": {"slab": "The slab was cut from the bulk crystal, with five atomic planes. Its lowest layers are held at the bulk's places, and their cut bonds are capped with H. Its top was annealed with the learned potential PET-MAD-S 1.6, and r²SCAN+rVV10 then chose among several forms. The cell has r²SCAN+rVV10's own lattice constants. The crystal's own narrow channels run straight through the slab, to its held back. For this record DFT relaxed all but the 60 held atoms of the slab's 178 (Si₄₆C₄H₅₇N₇₁), in a periodic cell of 13.16 by 13.16 Å at 120° (1.50 nm²) that is 27.5 Å high. Any DFT that went into making the slab beforehand, as for its lattice constants, was done in our DFT code, another plane-wave PAW code.", "dft": "Plane-wave PAW DFT in VASP 6.6.1, with a cutoff of 500 eV, the Γ point alone, Gaussian smearing of 0.01 eV and a dipole correction. Each gas is one molecule in a box, at the same cutoff. The PAW datasets are VASP's C_GW_new, H_GW, N_GW_new and Si, whose projectors are applied in real space on slabs. Structures were converged on r²SCAN+rVV10's own forces, to 0.03 eV/Å unless a doubt says otherwise, by our optimiser, in which a learned potential only chooses the next point. Each energy is then a single point from a fresh start, with its total moment held at a whole number. Where a closed shell on a slab had orbitals that polarise easily, or a narrow gap, a start with opposed moments was tried too, and a triplet if that won, if the gap was narrow or, in r²SCAN+rVV10, if one atom had filled and empty levels close together. A molecule with a small gap was tried at other total moments. Other methods began from r²SCAN+rVV10's moments, and on a slab kept an open shell's total. The lowest state is given, and that search can miss a lower one. The values in HSE06-D3(BJ), rev-vdW-DF2 and RPBE are such single points on r²SCAN+rVV10's structures, and not those methods' own minima or saddles. RPBE has no dispersion term, so can put a state that dispersion binds, as it does a large adsorbed molecule, far too high. Short launches in RPBE start each run, seed its spins, and print the charges of r²SCAN+rVV10's orbitals, which they then hold still. Their energies and forces, of which VASP can warn, aren't used.", "search": "Paths were searched with the potential PET-MAD (PET-MAD-S 1.6, learned from r²SCAN without spin), with D3(BJ) added. From 2 choices of reacting atoms it relaxed 219 poses with the bonds half made, tried to climb from 31 of them to saddles, and drove the bonds from 20 other starts, and found 49 paths, repeats included. A second learned potential made 150 further searches for saddles and relaxed 200 poses of the adsorbed gas. The path that is given began as the second potential's proposal. 5 of the lowest paths were then tried in DFT. The record gives one that runs downhill from the gas if there is one, and otherwise the lowest, preferring those without side reactions. Each saddle has a negative curvature in DFT, and was followed down on both sides. A lower path, or another reaction altogether, may exist. Any barrier between the gas and the path's start wasn't searched for in DFT.", "clusters": "A value “on a cluster” is the slab's in HSE06-D3(BJ), plus the named method's less HSE06-D3(BJ)'s on C2H17N5Si, which is cut from each structure around the reacting atoms, with H on its 3 cut bonds. A gas is its own cluster. Those runs are PySCF's, all-electron and scalar-relativistic (X2C), with density fitting and no counterpoise correction. The functionals are in x2c-TZVPPall with added diffuse functions, and the VV10 and rVV10 terms are evaluated on densities that were converged without them. CCSD(T) is on restricted Hartree–Fock orbitals in x2c-TZVPPall, with a frozen core, and without the empty natural orbitals that MP2 and HSE06 hardly fill. MP2 adds those orbitals and the step to x2c-QZVPPall with diffuse functions, without extrapolating. Whatever the cluster leaves out, such as most of a molecule's binding by dispersion, stays the hybrid's. As a test of the cut, the change from r²SCAN+rVV10 to HSE06-D3(BJ) in the barrier differs by 0.01 eV between cluster and slab, or 1% of that value. In six other cases, ωB97M-V's values on a cluster lay a mean 0.07 eV (6%) from its values on the whole slab in our DFT code, mostly binding more, and 0.19 eV (25%) for one adsorption.", "zero_point_terms": "They are harmonic, from the vibrations of 15 atoms at and around the reacting bonds, with all the others held. Each is for r²SCAN+rVV10's own states, and needn't suit a method whose value is between others. None is given for a value whose free molecule isn't wholly among those atoms. DFT's are from central differences of 0.03 Å, which soften the turning of an X–H, so that a free H₂'s or HF's reads up to about 200i cm⁻¹. "}, "known_errors": ["This sort of step missed our check against measurements. Against 4 measured apparent activation energies, of silanes with silica's OH and of water with Al–CH₃, with zero-point terms added, r²SCAN+rVV10 was off by 0.27 eV on average (31% of their mean size), and too low in 2. On the same structures the error was 0.26 eV (30%) in HSE06-D3(BJ), 0.28 eV (33%) in rev-vdW-DF2, 0.48 eV (56%) in RPBE. Of 5 differences over 0.3 eV between those cases, r²SCAN+rVV10 had the right sign in 3, and was off by 0.45 eV (55%) on average. One reference was measured in supercritical CO₂, and one is our slope through two measured rates. No barrier of a metal precursor, or on a nitride, was checked. As a rough test of energies, one molecule's ligand exchanges in r²SCAN+rVV10 released this share of a whole cycle's measured heat, which includes the film's condensation: 72% for Al₂O₃. These checks, and any counts of repeated searches, are from calculations in our DFT code, another code. On our DFT code's structures for 81 cases, VASP's barriers and energies differed from that code's by a mean 0.016 eV in r²SCAN+rVV10 (1.4% of their mean size), by 0.009 eV or less in HSE06-D3(BJ) and RPBE (under 1%), and by 0.031 eV in rev-vdW-DF2 (3%). In the 38 quickest of 64 cases that were repeated whole, r²SCAN+rVV10's values differed by a median 0.013 eV (1%). But three of those searches ended with another path or site, and had values up to fourfold, or 1.5 eV, apart.", "In 97 random steps of this kind, searched with one potential, a second search with twice the tries found a path more than 0.1 eV lower, or one with no barrier, in 16, where barriers averaged 0.9 eV. Three slower ones hadn't ended, and neither search can find a mechanism that wasn't among its routes.", "In our DFT code, a finer k-mesh moved barriers and reaction energies by under 0.01 eV on average (under 1%), and by 0.17 eV at most.", "Energies are electronic ones, extrapolated to no smearing, with no zero-point, thermal or entropy terms and no spin–orbit coupling. They hold for this slab and coverage, and the slab's size wasn't varied for this case."], "reacting_bonds": {"site_and_mechanism": "at the grafted Si, with NH₃ passing the proton on", "bonds_to_form": ["H180–N183", "H184–N171", "Si159–N179"], "bonds_to_break": ["N183–H184", "N179–H180"], "bonds_free_to_break_or_stay": ["Si159–N171"]}, "outcome": "One saddle was found on the path.", "values": [{"quantity": "barrier", "definition": "The energy of the saddle less that of the adsorbed complex. The path itself starts 0.22 eV above the latter, and no barrier between those two was calculated.", "eV": {"r²SCAN+rVV10": 1.49, "CCSD(T) on a cluster": 1.75, "HSE06-D3(BJ)": 1.61, "rev-vdW-DF2": 1.48, "RPBE": 1.95, "ωB97M-V on a cluster": 1.72}, "agreement": "The slab's 3 methods with dispersion span 0.13 eV, or 9% of r²SCAN+rVV10's value.", "zero_point_term_to_add_eV": {"r²SCAN+rVV10": 0.02}}, {"quantity": "saddle's energy from the gas", "definition": "The energy of the saddle less that of the reactants apart. It's negative where the saddle lies below the gas's level.", "eV": {"r²SCAN+rVV10": 0.77, "CCSD(T) on a cluster": 1.1, "HSE06-D3(BJ)": 0.92, "rev-vdW-DF2": 0.83, "RPBE": 1.95, "ωB97M-V on a cluster": 1.06}, "agreement": "The slab's 3 methods with dispersion agree on the sign, and span 0.15 eV, or 19% of r²SCAN+rVV10's value. RPBE, without dispersion, has the same sign as r²SCAN+rVV10.", "zero_point_term_to_add_eV": {"r²SCAN+rVV10": 0.14}}, {"quantity": "reverse barrier", "definition": "The energy of the saddle less that of the path's end.", "eV": {"r²SCAN+rVV10": 1.27, "CCSD(T) on a cluster": 1.51, "HSE06-D3(BJ)": 1.38, "rev-vdW-DF2": 1.23, "RPBE": 1.95, "ωB97M-V on a cluster": 1.49}, "agreement": "The slab's 3 methods with dispersion span 0.15 eV, or 12% of r²SCAN+rVV10's value.", "zero_point_term_to_add_eV": {"r²SCAN+rVV10": -0.03}}, {"quantity": "adsorption energy", "definition": "The energy of the adsorbed complex less that of the reactants apart. It's negative where the gas binds, before it reacts. Only places near the reacting sites were searched.", "eV": {"r²SCAN+rVV10": -0.72, "CCSD(T) on a cluster": -0.66, "HSE06-D3(BJ)": -0.68, "rev-vdW-DF2": -0.65, "RPBE": 0.0, "ωB97M-V on a cluster": -0.66}, "agreement": "The slab's 3 methods with dispersion agree on the sign, and span 0.07 eV, or 10% of r²SCAN+rVV10's value.", "zero_point_term_to_add_eV": {"r²SCAN+rVV10": 0.13}}, {"quantity": "reaction energy", "definition": "The energy of the products apart less that of the reactants apart. It's negative where the step releases energy. The surface after was relaxed from this path's end, and may not be in its lowest form.", "eV": {"r²SCAN+rVV10": 0.26, "CCSD(T) on a cluster": 0.29, "HSE06-D3(BJ)": 0.27, "rev-vdW-DF2": 0.29, "RPBE": -0.07, "ωB97M-V on a cluster": 0.27}, "agreement": "The slab's 3 methods with dispersion agree on the sign, and span 0.03 eV, or 12% of r²SCAN+rVV10's value. RPBE, without dispersion, has the opposite sign to r²SCAN+rVV10."}, {"quantity": "reaction energy to the lowest product found", "definition": "The same equation's energy, to the lowest product of a separate search over sites and conformers, which a learned potential proposed and DFT relaxed. No path to that product was calculated. This case's series take this value. Its route or site, before it relaxed: at the grafted Si, with NH₃ passing the proton on. In it Si159 is bonded to H160, N134, N179 and N162; N179 is bonded to H181, H182 and Si159.", "eV": {"r²SCAN+rVV10": 0.08, "HSE06-D3(BJ)": 0.07, "rev-vdW-DF2": 0.09, "RPBE": -0.31}, "agreement": "The slab's 3 methods with dispersion agree on the sign, and span 0.02 eV. RPBE, without dispersion, has the opposite sign to r²SCAN+rVV10."}, {"quantity": "reaction energy before anything leaves", "definition": "The energy of the path's end less that of the reactants apart.", "eV": {"r²SCAN+rVV10": -0.5, "CCSD(T) on a cluster": -0.41, "HSE06-D3(BJ)": -0.46, "rev-vdW-DF2": -0.4, "RPBE": 0.0, "ωB97M-V on a cluster": -0.43}, "agreement": "The slab's 3 methods with dispersion agree on the sign, and span 0.10 eV, or 20% of r²SCAN+rVV10's value.", "zero_point_term_to_add_eV": {"r²SCAN+rVV10": 0.17}}, {"quantity": "desorption energy of what leaves", "definition": "The energy of the products apart less that of the path's end. It includes the surface's relaxation afterwards, and no barrier to it was searched for.", "eV": {"r²SCAN+rVV10": 0.76, "CCSD(T) on a cluster": 0.69, "HSE06-D3(BJ)": 0.73, "rev-vdW-DF2": 0.69, "RPBE": -0.07, "ωB97M-V on a cluster": 0.7}, "agreement": "The slab's 3 methods with dispersion agree on the sign, and span 0.07 eV, or 9% of r²SCAN+rVV10's value. RPBE, without dispersion, has the opposite sign to r²SCAN+rVV10."}], "rate_constants": {"about": "log₁₀ of rates in s⁻¹ over one saddle at one site, by harmonic transition-state theory. Each takes its method's energies, and r²SCAN+rVV10's quantum vibrations of the atoms that the zero-point terms cover, with those under 50 cm⁻¹ raised to that. The spread is that of the methods with dispersion. It isn't the whole error, since tunnelling, other paths, anharmonic motion and the other atoms' entropy are left out. None is given where a barrier is too low for the theory, or from a molecule that the method binds by under 3kT. They haven't been checked against measurements, and aren't rates of growth or etching.", "tables": [{"of": "From the adsorbed complex over the saddle. The molecule can desorb instead, so this doesn't rank gases by how readily they react.", "rates": [{"celsius": 100, "log10_per_second": {"r²SCAN+rVV10": -10.3, "CCSD(T) on a cluster": -13.8, "HSE06-D3(BJ)": -11.8, "rev-vdW-DF2": -10.0, "RPBE": null, "ωB97M-V on a cluster": -13.4}, "spread_in_decades": 3.8}, {"celsius": 200, "log10_per_second": {"r²SCAN+rVV10": -6.2, "CCSD(T) on a cluster": -9.0, "HSE06-D3(BJ)": -7.4, "rev-vdW-DF2": -6.0, "RPBE": null, "ωB97M-V on a cluster": -8.7}, "spread_in_decades": 3.0}, {"celsius": 300, "log10_per_second": {"r²SCAN+rVV10": -3.6, "CCSD(T) on a cluster": -5.9, "HSE06-D3(BJ)": -4.6, "rev-vdW-DF2": -3.5, "RPBE": null, "ωB97M-V on a cluster": -5.6}, "spread_in_decades": 2.4}, {"celsius": 400, "log10_per_second": {"r²SCAN+rVV10": -1.8, "CCSD(T) on a cluster": -3.7, "HSE06-D3(BJ)": -2.6, "rev-vdW-DF2": -1.7, "RPBE": null, "ωB97M-V on a cluster": -3.5}, "spread_in_decades": 2.0}]}, {"of": "Backwards from the path's end over the saddle. The molecule can desorb instead, so this doesn't rank gases by how readily they react.", "rates": [{"celsius": 100, "log10_per_second": {"r²SCAN+rVV10": -5.7, "CCSD(T) on a cluster": -8.9, "HSE06-D3(BJ)": -7.2, "rev-vdW-DF2": -5.1, "RPBE": null, "ωB97M-V on a cluster": -8.6}, "spread_in_decades": 3.8}, {"celsius": 200, "log10_per_second": {"r²SCAN+rVV10": -2.3, "CCSD(T) on a cluster": -4.8, "HSE06-D3(BJ)": -3.5, "rev-vdW-DF2": -1.8, "RPBE": null, "ωB97M-V on a cluster": -4.6}, "spread_in_decades": 3.0}, {"celsius": 300, "log10_per_second": {"r²SCAN+rVV10": -0.1, "CCSD(T) on a cluster": -2.2, "HSE06-D3(BJ)": -1.1, "rev-vdW-DF2": 0.3, "RPBE": null, "ωB97M-V on a cluster": -2.0}, "spread_in_decades": 2.5}, {"celsius": 400, "log10_per_second": {"r²SCAN+rVV10": 1.5, "CCSD(T) on a cluster": -0.3, "HSE06-D3(BJ)": 0.6, "rev-vdW-DF2": 1.8, "RPBE": null, "ωB97M-V on a cluster": -0.2}, "spread_in_decades": 2.1}]}]}, "notes": ["HSE06-D3(BJ)'s exact exchange is on VASP's coarser grid (PRECFOCK = Fast). "], "states": {"about": "All of these are r²SCAN+rVV10's, unless a key names another method. An atom's number is its place in the cell, and a bonded neighbour is any atom within about 1.3 times the sum of the covalent radii, which at a saddle can be a mere contact. Energies count from the surface before the step, with any arriving gas far away. An imaginary wavenumber is from DFT's curvature along a direction that the optimiser's model gave, so its size is roughly a lower limit. Stiff vibrations are the harmonic ones above 1300 cm⁻¹, of the atoms around the reacting bonds alone. A slab's gap and edges are those of the whole thin slab at its k-points, surface states and underside included, so they aren't the material's own. Where a molecule has no bound empty level, its LUMO is a state of its box. The dipole is the whole cell's, and is positive where its positive end is on top. Bader's charges are from VASP's smooth valence density, in basins that critic2 found, and in tests lay up to 0.23 e from those of our DFT code (about 6% of Si's, and 10% of H's). ", "in_order": [{"state": "the surface before the step", "is": "a minimum", "lengths_Å": {"Si159–N171": 1.72}, "stiff_vibrations_per_cm": [2146], "bonded_neighbours_Å": {"Si159": "H160 1.49, N134 1.71, N171 1.72, N162 1.72", "N171": "C172 1.45, C170 1.45, Si159 1.72"}, "bader_charges_e": {"Si159": 2.98, "N171": -1.55}, "gap_eV": {"r²SCAN+rVV10": 3.73, "HSE06-D3(BJ)": 4.16}, "band_edges_from_the_vacuum_eV": {"r²SCAN+rVV10": {"highest_filled": -4.39, "lowest_empty": -0.66}, "HSE06-D3(BJ)": {"highest_filled": -5.01, "lowest_empty": -0.84}}, "dipole_e_Å": 0.63}, {"state": "the first arriving gas", "is": "a molecule of NH₃", "lengths_Å": {"N179–H180": 1.01}, "stiff_vibrations_per_cm": [1663, 1665, 3449, 3570, 3574], "bonded_neighbours_Å": {"N179": "H181 1.01, H180 1.01, H182 1.01", "H180": "N179 1.01"}, "bader_charges_e": {"N179": -1.23, "H180": 0.41}, "homo_lumo_gap_eV": {"r²SCAN+rVV10": 6.21, "HSE06-D3(BJ)": 6.75}}, {"state": "the second arriving gas", "is": "a molecule of NH₃", "lengths_Å": {"N183–H184": 1.01}, "stiff_vibrations_per_cm": [1663, 1665, 3449, 3570, 3574], "bonded_neighbours_Å": {"N183": "H185 1.01, H184 1.01, H186 1.01", "H184": "N183 1.01"}, "bader_charges_e": {"N183": -1.23, "H184": 0.41}, "homo_lumo_gap_eV": {"r²SCAN+rVV10": 6.21, "HSE06-D3(BJ)": 6.75}}, {"state": "the adsorbed complex", "is": "a minimum off the path, the lowest that was found with the gas whole, which may lie at another site", "energy_eV": -0.72, "lengths_Å": {"H180–N183": 3.45, "N183–H184": 1.02, "N179–H180": 1.02, "H181–N171": 2.25, "N183–H155": 2.35}, "bonded_neighbours_Å": {"H155": "N152 1.02", "N171": "C172 1.45, C170 1.45, Si159 1.73", "N179": "H182 1.02, H180 1.02, H181 1.02", "H180": "N179 1.02", "H181": "N179 1.02", "N183": "H186 1.02, H184 1.02, H185 1.02", "H184": "N183 1.02"}, "bader_charges_e": {"H155": 0.47, "N171": -1.55, "N179": -1.25, "H180": 0.41, "H181": 0.45, "N183": -1.28, "H184": 0.41, "sum over the atoms from the gas": -0.01}, "gap_eV": {"r²SCAN+rVV10": 3.6, "HSE06-D3(BJ)": 4.06}, "dipole_e_Å": 0.73}, {"state": "the path's start", "is": "a minimum", "energy_eV": -0.5, "lengths_Å": {"H180–N183": 2.25, "H184–N171": 2.21, "Si159–N179": 3.75, "N183–H184": 1.02, "N179–H180": 1.02, "Si159–N171": 1.73}}, {"state": "the saddle", "is": "a saddle", "energy_eV": 0.77, "lengths_Å": {"H180–N183": 1.1, "H184–N171": 1.82, "Si159–N179": 1.85, "N183–H184": 1.06, "N179–H180": 1.62, "Si159–N171": 1.9}, "angles_deg": {"H184–N183–H180": 94, "N179–H180–N183": 150, "N183–H184–N171": 149, "Si159–N171–H184": 97, "H180–N179–Si159": 108, "N171–Si159–N179": 88}, "bonded_neighbours_Å": {"Si159": "H160 1.56, N162 1.77, N134 1.78, N179 1.85, N171 1.90", "N171": "C172 1.45, C170 1.45, Si159 1.90", "N179": "H181 1.01, H182 1.02, Si159 1.85", "H180": "N183 1.10", "N183": "H186 1.01, H185 1.06, H184 1.06, H180 1.10", "H184": "N183 1.06"}, "bader_charges_e": {"Si159": 3.03, "N171": -1.4, "N179": -1.56, "H180": 0.54, "N183": -1.37, "H184": 0.54}, "gap_eV": {"r²SCAN+rVV10": 3.29, "HSE06-D3(BJ)": 3.75}, "dipole_e_Å": 0.71}, {"state": "the path's end", "is": "a minimum", "energy_eV": -0.5, "lengths_Å": {"H180–N183": 1.02, "H184–N171": 1.02, "Si159–N179": 1.71, "N183–H184": 2.21, "N179–H180": 2.86, "Si159–N171": 4.29}, "bonded_neighbours_Å": {"Si159": "H160 1.49, N179 1.71, N134 1.72, N162 1.73", "N171": "H184 1.02, C172 1.45, C170 1.45", "N179": "H181 1.02, H182 1.02, Si159 1.71", "H180": "N183 1.02", "N183": "H186 1.01, H180 1.02, H185 1.02", "H184": "N171 1.02"}, "bader_charges_e": {"Si159": 3.0, "N171": -1.17, "N179": -1.72, "H180": 0.42, "N183": -1.26, "H184": 0.44}, "gap_eV": {"r²SCAN+rVV10": 3.8, "HSE06-D3(BJ)": 4.28}, "dipole_e_Å": 0.42}, {"state": "the surface after the step", "is": "a minimum", "lengths_Å": {"Si159–N179": 1.72}, "stiff_vibrations_per_cm": [1584, 2187, 3388, 3552], "bonded_neighbours_Å": {"Si159": "H160 1.49, N134 1.72, N179 1.72, N162 1.73", "N179": "H182 1.01, H181 1.02, Si159 1.72"}, "bader_charges_e": {"Si159": 3.0, "N179": -1.69}, "gap_eV": {"r²SCAN+rVV10": 3.89, "HSE06-D3(BJ)": 4.35}, "band_edges_from_the_vacuum_eV": {"r²SCAN+rVV10": {"highest_filled": -4.68, "lowest_empty": -0.79}, "HSE06-D3(BJ)": {"highest_filled": -5.3, "lowest_empty": -0.94}}, "dipole_e_Å": 0.39}, {"state": "the first leaving gas", "is": "a molecule of C₂H₇N", "lengths_Å": {"H184–N171": 1.01}, "stiff_vibrations_per_cm": [1473, 3488], "bonded_neighbours_Å": {"N171": "H184 1.01, C170 1.45, C172 1.45", "H184": "N171 1.01"}, "bader_charges_e": {"N171": -1.14, "H184": 0.39}, "homo_lumo_gap_eV": {"r²SCAN+rVV10": 5.13, "HSE06-D3(BJ)": 5.61}}, {"state": "the second leaving gas", "is": "a molecule of NH₃", "lengths_Å": {"H180–N183": 1.01}, "stiff_vibrations_per_cm": [1663, 1665, 3449, 3569, 3574], "bonded_neighbours_Å": {"H180": "N183 1.01", "N183": "H185 1.01, H180 1.01, H186 1.01"}, "bader_charges_e": {"H180": 0.41, "N183": -1.22}, "homo_lumo_gap_eV": {"r²SCAN+rVV10": 6.21, "HSE06-D3(BJ)": 6.75}}]}, "structures": {"about": "Positions in Å of the reacting groups and the atoms that hold them, with the vacuum along +z. The slab is periodic in its plane, so two bonded atoms may be printed a cell apart. The minima and saddles are r²SCAN+rVV10's.", "the path's start": "N134 2.02 8.95 14.43; Si159 1.84 9.46 16.06; H160 2.01 10.93 16.10; N162 0.29 9.20 16.77; C170 2.89 8.54 18.43; N171 3.01 8.60 16.99; C172 3.98 7.66 16.47; H173 2.55 7.55 18.77; H174 2.18 9.30 18.79; H175 3.85 8.74 18.91; H176 3.72 6.62 16.74; H177 4.05 7.72 15.39; H178 4.98 7.86 16.89; N179 2.46 12.02 18.72; H180 3.34 11.89 18.22; H181 1.90 12.66 18.16; H182 2.68 12.52 19.58; N183 5.15 10.99 17.24; H184 4.53 10.19 17.06; H185 5.65 11.17 16.37; H186 5.84 10.69 17.92", "the saddle": "N134 1.97 9.00 14.52; Si159 1.36 9.41 16.15; H160 0.34 10.41 15.53; N162 0.01 8.51 16.86; C170 2.73 8.19 18.37; N171 2.77 8.40 16.93; C172 3.47 7.30 16.31; H173 2.53 7.13 18.63; H174 1.94 8.77 18.84; H175 3.69 8.45 18.86; H176 2.88 6.36 16.24; H177 3.80 7.55 15.30; H178 4.38 7.04 16.88; N179 1.92 10.84 17.18; H180 3.52 10.99 17.01; H181 1.32 11.64 17.03; H182 1.92 10.65 18.18; N183 4.48 10.57 16.66; H184 4.11 9.58 16.60; H185 4.64 11.07 15.74; H186 5.26 10.67 17.29", "the path's end": "N134 1.98 8.91 14.42; Si159 1.98 9.44 16.06; H160 0.90 10.45 16.28; N162 1.58 8.08 17.05; C170 6.15 8.24 19.14; N171 5.73 8.21 17.75; C172 6.05 6.96 17.10; H173 5.57 7.50 19.71; H174 5.95 9.22 19.56; H175 7.22 8.01 19.28; H176 5.53 6.14 17.61; H177 5.71 6.99 16.06; H178 7.13 6.71 17.11; N179 3.46 10.12 16.59; H180 5.78 11.42 17.66; H181 3.95 10.78 15.98; H182 4.12 9.47 17.02; N183 6.48 11.17 16.96; H184 6.17 9.00 17.26; H185 6.11 11.53 16.08; H186 7.31 11.69 17.18"}, "run_times": ["search for the lowest product with the learned potential PET-MAD and D3(BJ), 2 runs (186 to 188 atoms): 612 to 890 s each on 16 vCPUs (AMD EPYC, Intel Xeon).", "first guesses at the step's saddles with the learned potential PET-MAD and D3(BJ), 2 runs (186 to 188 atoms): 996 to 1,557 s each on 16 vCPUs (AMD EPYC).", "relaxations with a learned potential, and not DFT, 3 runs (172 to 186 atoms): 46 to 83 s each on one shared H100.", "checks of the proposed structures with the learned potential PET-MAD and D3(BJ), 3 runs (186 to 188 atoms): 113 to 733 s each on 8 vCPUs (AMD EPYC).", "search for the step's paths with the learned potential PET-MAD and D3(BJ) (186 atoms): 9,656 s on 16 vCPUs (AMD EPYC).", "searches for saddles and their ends with a learned potential, and not DFT, 3 runs (186 atoms): 27 to 196 s each on one shared H100.", "single points of a molecule or a capped cluster in HSE06-D3(BJ), ωB97M-V, r²SCAN+rVV10, in a triple-zeta basis, in PySCF, 8 runs (4 to 25 atoms): 7 to 176 s each on 8 vCPUs (AMD EPYC, Intel Xeon).", "CCSD(T) of a molecule or a capped cluster in a triple-zeta basis, with MP2 in a quadruple-zeta one, in PySCF, 5 runs (4 to 17 atoms): 7 to 162 s each on 8 vCPUs (AMD EPYC, Intel Xeon).", "CCSD(T) of a molecule or a capped cluster in a triple-zeta basis, with MP2 in a quadruple-zeta one, in PySCF, 3 runs (25 atoms): 550 to 640 s each on 16 vCPUs (Intel Xeon)."]}